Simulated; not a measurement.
{"formula": "HgCdS2", "space_group": "R-3m", "property": "electric field gradients and quadrupole couplings", "method": {"name": "r²SCAN+rVV10", "program": "dft", "known_error": "These runs use's own PAW data, which differ from the ground state's."}, "notes": ["The gradients are for atoms at rest. Vzz is the tensor's principal value of largest size. A coupling is the size of eQVzz/h, for the isotope's tabulated quadrupole moment Q (Stone, IAEA, INDC(NDS)-0833, 2021).", "Spin–orbit coupling is left out, which can move the gradients at and beside Hg. In our tests it moved some heavy elements' by next to nothing, and Bi's in Bi₂Se₃ by over half.", "We haven't compared a gradient at Hg with measurement, so the known error doesn't cover it.", "The remaining notes are on the crystal's structure and ground state.", "Without spin–orbit coupling, a narrow gap in r²SCAN+rVV10 of a compound of Sb, Te, Hg or Tl can be too wide as well as too narrow."], "caution": "The crystal's structure or ground state is in some doubt; see the notes after the results.", "structure": {"cell": {"a": 4.06, "c": 21.81}, "sites": [["Hg", "3a", 0, 0, 0], ["Cd", "3b", 0, 0, 0.5], ["S", "6c", 0, 0, 0.1059]], "relaxed_in": "r²SCAN+rVV10", "starting_structure": "a calculated one from the Alexandria database"}, "values": {"sites": {"Hg": {"Vzz_1e21_V_per_m2": -81.0, "asymmetry": 0.0, "Vzz_axis": "along c (towards a neighbouring S)", "isotope": "201Hg", "quadrupole_coupling_size_MHz": 758, "highest_NQR_line_MHz": 379}, "Cd": {"Vzz_1e21_V_per_m2": 2.28, "asymmetry": 0.0}, "S": {"Vzz_1e21_V_per_m2": 13.7, "asymmetry": 0.0, "isotope": "33S", "quadrupole_coupling_size_MHz": 22.9, "highest_NQR_line_MHz": 11.5}}}, "ground_state": {"method": "r²SCAN+rVV10", "program": "dft", "energy_above_hull_meV_per_atom": 106, "magnetic_order": "none"}, "notes_on_the_results": {"notes": ["The remaining notes are on the crystal's structure and ground state.", "Another structure of this formula, one built by analogy in space group P-4m2, lies 80 meV per atom below the crystal."]}, "run_times": {"this_property": ["r²SCAN+rVV10 single point with electric field gradients (4 atoms, 400 k-points): 11 s on 4 vCPUs (Intel Xeon)."]}}